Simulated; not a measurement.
{"formula": "TlMn(SeO4)2", "space_group": "C2/m", "property": "band gap", "method": {"name": "HSE06, without phonons or spin–orbit coupling, but for the values that name the coupling", "program": "dft", "known_error": "In our tests on 44 magnetic insulators of 3d metals, HSE06 missed the measured gap, mostly an edge of absorption, by 0.7 eV on average, and was usually too wide."}, "notes": ["Whether the gap is direct is judged in the zone of the magnetic cell, which is twice as large as the crystal's primitive cell and folds its bands.", "Excitations within a partly filled d shell can absorb light far below this gap.", "That is with the moments along c, and is only an estimate, since a magnet's band edges may be other states in the two methods.", "The remaining notes are on the crystal's structure and ground state.", "r²SCAN can choose the wrong magnetic order, or give one to a crystal that really has none."], "values": {"band_gap_eV": 2.65, "gap_type": "indirect", "least_direct_gap_eV": 2.73, "band_gap_with_spin_orbit_eV": 2.65}, "structure": {"cell": {"a": 8.752, "b": 5.339, "c": 8.173, "beta": 92.56}, "sites": [["Tl", "2a", 0, 0, 0], ["Mn", "2c", 0, 0, 0.5], ["Se", "4i", 0.3706, 0, 0.6877], ["O", "4i", 0.2408, 0, 0.5396], ["O", "4i", 0.3135, 0, 0.8733], ["O", "8j", 0.0141, 0.2497, 0.3292]], "relaxed_in": "r²SCAN", "starting_structure": "a calculated one from the Alexandria database"}, "ground_state": {"method": "r²SCAN", "program": "dft", "energy_above_hull_meV_per_atom": 68, "band_gap_eV": 0.82, "band_gap_with_spin_orbit_eV": 0.82, "magnetic_order": "antiferromagnetic"}, "notes_on_the_results": {"notes": ["Spin–orbit coupling doesn't change the gap in r²SCAN on this structure, and so is taken not to change HSE06's."]}, "run_times": {"this_property": ["HSE06 single point with band energies (24 atoms, 30 k-points, bands at 4 k-points, spin-polarised): 2.0 min on 16 vCPUs (Intel Xeon)."]}}